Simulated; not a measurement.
{"material": "amorphous Hf₀.₇Nb₀.₃O₁.₈₄N₀.₂ on InGaAs₂", "family": "amorphous insulators on silicon, germanium and other cubic channels", "design": {"channel": "InGaAs2", "host": "Hf", "guest": "Nb", "share": 0.3, "nitrogen": 0.1}, "what": "one periodic stack of amorphous Hf₀.₇Nb₀.₃O₁.₈₄N₀.₂ and InGaAs₂(001), with two interfaces", "formula": "Ga24Hf32In24Nb14As40N10O96", "method": "A stack is periodic, with two abrupt interfaces on InGaAs₂(001), and has no native oxide, interlayer, hydrogen or fixed charge. Both of the channel's faces end in Ga and In. The insulator has just enough extra anions to take the electrons of the faces' cut bonds. The channel is an unstrained, ordered cell of eight atoms, and not a random alloy. The insulator was melted and quenched between the faces by the learned potential PET-MAD, with every mass set to 25 u, under restraints that keep the channel whole, its back bonds free of anions, the anions apart and the film unpolarised. Then r²SCAN relaxed it for up to about eight steps at one k-point, with the channel's inner planes held, and lined up the two sides by the potentials at their atoms. The insulator's edges are medians over 6 cells of the glass alone, which PET-MAD quenched and r²SCAN relaxed. They are from PBE0 with 1/ε∞ of exact exchange, in one snapshot of PET-MAD's zero-point and 300 K vibrations. The channel's edges are HSE06's at r²SCAN's lattice, with the valence edge raised as spin–orbit coupling raises r²SCAN's. The code is our DFT code, but for the channel's lattice and spin–orbit shift and the glass's ε∞, which are VASP's.", "check_against_measurements": {"summary": "This method failed its check, against internal photoemission from one group on 12 channels and photoemission from seven groups on silicon. Between channels, a change in the insulator's conduction edge over the channel's valence edge was 0.68 eV off (root mean square), where 0.5 was allowed and predicting no change gives 0.70. A change of insulator was 0.69 eV off for electrons, against 0.64, and 0.87 for holes, against 0.92. Without silica, both were about twice as far off as predicting no change. Against internal photoemission, the conduction edges of insulators other than silica lay 0.5 eV too low on silicon, on average, and 0.5 eV too high on germanium. Barriers for holes were 0.7 eV too high on average, and Al₂O₃'s and HfO₂'s on silicon 0.9 to 2.3 eV too high. Nine of the alloy channels weren't compared, SiGe among them. The channel's gap, which the barrier for electrons subtracts, is unchecked, as are the density, the permittivity and the bonds.", "properties": {}}, "caveats": ["The potential feels no long-range field, and it sets where the ions near the interface end up, and so the interface's dipole. Melting eight pairs again in r²SCAN moved their mean barriers by up to 0.7 eV, and the standard errors leave that out.", "A stack has a gap if r²SCAN gives it over 0.3 eV at its one k-point. The others are averaged in, and the mean is unsound if they are the majority.", "By our own rule, a cell is partly crystallised if its cations' strongest Bragg peak is over half a perfect crystal's. Glassy ones have 0.15 to 0.4 of it, and some lie between.", "The hybrid's gaps of these glasses can miss those of real films by about 2 eV either way. Silica's is 9.9 eV against a measured 8.9 (Afanas'ev and Stesmans, 2000)."], "against_photoemission": "This very pair wasn't compared. In the check's HfO₂ on InGaAs₂, the insulator's conduction edge over the channel's valence edge is within 0.1 eV of one group's measured value, and the barrier for holes is 0.55 eV above what follows from that group's gap of the insulator. Nitrogen moves the valence edge, and this design may miss by another amount.", "this_stack": {"electron_barrier_ev": 1.572, "hole_barrier_ev": 2.652, "r2scan_gap_at_one_k_point_ev": 1.342}, "mean_of_all_stacks": {"electron_barrier_ev": 1.902, "hole_barrier_ev": 2.322, "percent_with_a_gap": 100.0}, "partly_crystallised": false, "strongest_bragg_peak_of_the_cations": 0.286, "mean_atom_of_the_channel_faces": {"bonds_to_insulator_anions": 2.25, "bonds_to_insulator_cations": 0.25, "bonds_along_the_face": 0.0, "share_with_under_four_bonds": 0.0}, "largest_force_left_ev_angstrom": 0.135, "quench_ps": 13.8, "structure_from_learned_potential": {"lattice_angstrom": [[11.782, 0.0, 0.0], [0.0, 11.782, 0.0], [0.0, 0.0, 32.343]], "sites_fractional": [["Ga", 0.9805, 0.9872, 0.4476], ["In", 0.2616, 0.2836, 0.4595], ["Ga", 0.0068, 0.5215, 0.4518], ["In", 0.2171, 0.7234, 0.4498], ["Ga", 0.4979, 0.9839, 0.4476], ["In", 0.7755, 0.3053, 0.4581], ["Ga", 0.4697, 0.4921, 0.4594], ["In", 0.7549, 0.7631, 0.4679], ["As", 0.114, 0.3798, 0.41], ["As", 0.3838, 0.135, 0.4131], ["As", 0.1115, 0.8765, 0.4061], ["As", 0.3801, 0.6251, 0.4088], ["As", 0.6101, 0.3863, 0.4127], ["As", 0.8781, 0.1413, 0.4125], ["As", 0.6299, 0.869, 0.4085], ["As", 0.8772, 0.6406, 0.4116], ["Ga", 0.0016, 0.2526, 0.3645], ["In", 0.256, 0.0072, 0.3651], ["Ga", 0.9951, 0.7503, 0.363], ["In", 0.25, 0.4989, 0.3633], ["Ga", 0.5024, 0.2529, 0.3661], ["In", 0.7525, 0.0058, 0.3642], ["Ga", 0.5009, 0.7515, 0.3647], ["In", 0.7495, 0.5046, 0.3658], ["As", 0.1151, 0.125, 0.3187], ["As", 0.385, 0.375, 0.3187], ["As", 0.1151, 0.625, 0.3187], ["As", 0.385, 0.875, 0.3187], ["As", 0.6151, 0.125, 0.3187], ["As", 0.885, 0.375, 0.3187], ["As", 0.6151, 0.625, 0.3187], ["As", 0.885, 0.875, 0.3187], ["Ga", 0.0, 0.0, 0.2732], ["In", 0.25, 0.25, 0.2732], ["Ga", 0.0, 0.5, 0.2732], ["In", 0.25, 0.75, 0.2732], ["Ga", 0.5, 0.0, 0.2732], ["In", 0.75, 0.25, 0.2732], ["Ga", 0.5, 0.5, 0.2732], ["In", 0.75, 0.75, 0.2732], ["As", 0.1151, 0.375, 0.2277], ["As", 0.385, 0.125, 0.2277], ["As", 0.1151, 0.875, 0.2277], ["As", 0.385, 0.625, 0.2277], ["As", 0.6151, 0.375, 0.2277], ["As", 0.885, 0.125, 0.2277], ["As", 0.6151, 0.875, 0.2277], ["As", 0.885, 0.625, 0.2277], ["Ga", 0.0, 0.25, 0.1821], ["In", 0.25, 0.0, 0.1821], ["Ga", 0.0, 0.75, 0.1821], ["In", 0.25, 0.5, 0.1821], ["Ga", 0.5, 0.25, 0.1821], ["In", 0.75, 0.0, 0.1821], ["Ga", 0.5, 0.75, 0.1821], ["In", 0.75, 0.5, 0.1821], ["As", 0.1151, 0.125, 0.1366], ["As", 0.385, 0.375, 0.1366], ["As", 0.1151, 0.625, 0.1366], ["As", 0.385, 0.875, 0.1366], ["As", 0.6151, 0.125, 0.1366], ["As", 0.885, 0.375, 0.1366], ["As", 0.6151, 0.625, 0.1366], ["As", 0.885, 0.875, 0.1366], ["Ga", 0.9991, 0.0015, 0.0905], ["In", 0.2615, 0.2373, 0.0919], ["Ga", 0.9915, 0.5102, 0.0912], ["In", 0.2456, 0.7548, 0.0915], ["Ga", 0.5049, 0.0012, 0.0909], ["In", 0.7469, 0.2559, 0.088], ["Ga", 0.5081, 0.4962, 0.0913], ["In", 0.752, 0.7483, 0.0861], ["As", 0.1155, 0.3757, 0.0568], ["As", 0.397, 0.1196, 0.0431], ["As", 0.1262, 0.8882, 0.0429], ["As", 0.3843, 0.6247, 0.0526], ["As", 0.6295, 0.3953, 0.0408], ["As", 0.8826, 0.1206, 0.0434], ["As", 0.6192, 0.8877, 0.0419], ["As", 0.8963, 0.6338, 0.0339], ["Ga", 0.0378, 0.2322, 0.0134], ["In", 0.2749, 0.9919, 0.9921], ["Ga", 0.0104, 0.791, 0.9912], ["In", 0.256, 0.4826, 0.0122], ["Ga", 0.4874, 0.2783, 0.0037], ["In", 0.7659, 0.9871, 0.9888], ["Ga", 0.4897, 0.7532, 0.0065], ["In", 0.7892, 0.497, 0.9797], ["O", 0.7924, 0.2898, 0.8724], ["O", 0.0113, 0.286, 0.8039], ["O", 0.3975, 0.9046, 0.6416], ["Hf", 0.1527, 0.2637, 0.694], ["Hf", 0.8225, 0.9627, 0.6807], ["O", 0.5094, 0.5887, 0.5007], ["Hf", 0.0787, 0.4654, 0.9108], ["Hf", 0.7088, 0.6967, 0.6882], ["N", 0.0371, 0.6116, 0.8742], ["Hf", 0.8339, 0.3488, 0.8153], ["O", 0.2038, 0.6668, 0.5714], ["Nb", 0.1465, 0.1211, 0.5412], ["O", 0.1885, 0.5361, 0.7658], ["O", 0.0573, 0.18, 0.6464], ["Hf", 0.1999, 0.5696, 0.7035], ["Nb", 0.9139, 0.9651, 0.5385], ["O", 0.7647, 0.0076, 0.5433], ["O", 0.5098, 0.078, 0.6807], ["Hf", 0.8482, 0.4284, 0.5405], ["O", 0.4134, 0.5747, 0.8016], ["O", 0.4589, 0.6605, 0.5991], ["N", 0.2011, 0.5349, 0.9489], ["O", 0.1704, 0.1483, 0.8626], ["Hf", 0.4834, 0.6852, 0.7565], ["O", 0.9132, 0.0084, 0.7322], ["O", 0.3795, 0.8707, 0.4572], ["O", 0.8025, 0.0936, 0.9347], ["O", 0.2497, 0.0514, 0.9275], ["Hf", 0.7307, 0.4291, 0.6419], ["Hf", 0.3509, 0.4347, 0.9306], ["Nb", 0.1382, 0.2916, 0.8349], ["O", 0.5517, 0.2177, 0.9566], ["O", 0.3744, 0.9594, 0.7352], ["O", 0.0209, 0.2972, 0.9599], ["Hf", 0.6248, 0.2978, 0.913], ["Hf", 0.5078, 0.9103, 0.692], ["O", 0.7852, 0.5162, 0.6984], ["O", 0.4848, 0.2339, 0.629], ["O", 0.0065, 0.1004, 0.9165], ["O", 0.5555, 0.0482, 0.6001], ["O", 0.9894, 0.2548, 0.721], ["O", 0.9066, 0.433, 0.4811], ["Nb", 0.0807, 0.6899, 0.5381], ["O", 0.3457, 0.5922, 0.886], ["Hf", 0.5979, 0.9492, 0.5512], ["Hf", 0.313, 0.7812, 0.6037], ["O", 0.6129, 0.563, 0.6546], ["O", 0.2272, 0.3239, 0.9077], ["O", 0.8018, 0.0735, 0.6305], ["N", 0.0058, 0.0665, 0.5769], ["O", 0.7429, 0.1187, 0.7021], ["O", 0.2588, 0.0488, 0.5096], ["O", 0.4069, 0.4541, 0.6492], ["O", 0.9227, 0.7829, 0.8956], ["Nb", 0.0977, 0.0027, 0.6294], ["O", 0.7287, 0.2753, 0.6115], ["N", 0.21, 0.0142, 0.6729], ["O", 0.0281, 0.0415, 0.5008], ["O", 0.5903, 0.192, 0.8679], ["Hf", 0.6744, 0.0943, 0.8309], ["Nb", 0.4522, 0.6044, 0.6532], ["O", 0.8825, 0.8966, 0.4811], ["Hf", 0.6564, 0.4336, 0.7423], ["Nb", 0.2215, 0.0107, 0.73], ["Hf", 0.9939, 0.7961, 0.7408], ["O", 0.9424, 0.8128, 0.5576], ["O", 0.7319, 0.3339, 0.5178], ["O", 0.8064, 0.6951, 0.6398], ["Hf", 0.3829, 0.0907, 0.6312], ["O", 0.6228, 0.3331, 0.6819], ["Hf", 0.8853, 0.2416, 0.9222], ["O", 0.7259, 0.8822, 0.9271], ["O", 0.7375, 0.65, 0.523], ["O", 0.5691, 0.085, 0.7837], ["O", 0.5341, 0.752, 0.8923], ["O", 0.7237, 0.5614, 0.921], ["Hf", 0.4662, 0.9566, 0.7929], ["Nb", 0.1411, 0.1886, 0.9275], ["O", 0.1364, 0.4532, 0.8459], ["N", 0.0972, 0.6223, 0.4856], ["O", 0.7853, 0.9737, 0.8579], ["N", 0.4257, 0.8403, 0.5544], ["O", 0.6053, 0.6858, 0.9769], ["N", 0.807, 0.1667, 0.7962], ["Nb", 0.3374, 0.9069, 0.5105], ["O", 0.0946, 0.4375, 0.6861], ["Hf", 0.3398, 0.4425, 0.7712], ["Hf", 0.8978, 0.9576, 0.9061], ["O", 0.1754, 0.8857, 0.6006], ["O", 0.6721, 0.7991, 0.5789], ["Nb", 0.0513, 0.5726, 0.8094], ["O", 0.3728, 0.591, 0.7211], ["Hf", 0.4366, 0.3208, 0.6829], ["O", 0.8903, 0.5042, 0.8374], ["O", 0.9386, 0.309, 0.5668], ["O", 0.2916, 0.6688, 0.6534], ["Nb", 0.0897, 0.7632, 0.8818], ["Hf", 0.5622, 0.6972, 0.5398], ["Hf", 0.5605, 0.6126, 0.9257], ["O", 0.0642, 0.9262, 0.8679], ["O", 0.1559, 0.151, 0.9856], ["O", 0.7639, 0.5148, 0.5884], ["N", 0.176, 0.6952, 0.8253], ["O", 0.552, 0.8493, 0.7501], ["O", 0.8874, 0.3591, 0.653], ["O", 0.6839, 0.4117, 0.8012], ["O", 0.2437, 0.1067, 0.5903], ["O", 0.0263, 0.3021, 0.8868], ["O", 0.4187, 0.7857, 0.8046], ["Hf", 0.9325, 0.4217, 0.7117], ["Nb", 0.3243, 0.698, 0.8426], ["O", 0.5221, 0.4352, 0.9102], ["O", 0.6303, 0.6075, 0.7445], ["Nb", 0.8576, 0.1609, 0.7426], ["N", 0.365, 0.3621, 0.9843], ["O", 0.5728, 0.9433, 0.8438], ["O", 0.2007, 0.8192, 0.5108], ["O", 0.6099, 0.8242, 0.5026], ["O", 0.5169, 0.7284, 0.6886], ["O", 0.9742, 0.7112, 0.7919], ["O", 0.2833, 0.3799, 0.7145], ["Hf", 0.858, 0.6154, 0.8847], ["O", 0.9202, 0.9032, 0.9675], ["O", 0.1585, 0.2552, 0.5157], ["O", 0.275, 0.3178, 0.805], ["O", 0.8395, 0.7948, 0.7142], ["O", 0.3191, 0.9997, 0.8198], ["Hf", 0.9063, 0.2154, 0.6148], ["O", 0.9776, 0.9278, 0.6544], ["O", 0.7662, 0.3316, 0.9523], ["O", 0.415, 0.5923, 0.9579], ["O", 0.8053, 0.3347, 0.7434], ["O", 0.3734, 0.3934, 0.4814], ["O", 0.113, 0.7597, 0.9445], ["O", 0.0839, 0.6878, 0.7088], ["O", 0.489, 0.3854, 0.7424], ["O", 0.9283, 0.5111, 0.9328], ["Hf", 0.8122, 0.6895, 0.5791], ["Hf", 0.2278, 0.9849, 0.8695], ["Nb", 0.6644, 0.8415, 0.877], ["O", 0.3052, 0.2123, 0.6675], ["O", 0.973, 0.494, 0.7651], ["O", 0.3589, 0.8177, 0.9776], ["O", 0.1185, 0.908, 0.752], ["O", 0.6718, 0.8808, 0.6741], ["O", 0.4974, 0.0154, 0.505], ["Hf", 0.2852, 0.6964, 0.9401], ["N", 0.2663, 0.8088, 0.8868], ["Hf", 0.6408, 0.1564, 0.6437], ["O", 0.7396, 0.7189, 0.8546], ["O", 0.959, 0.5951, 0.5567], ["O", 0.1883, 0.1611, 0.7426]]}, "structure_after_r2scan": {"lattice_angstrom": [[11.782, 0.0, 0.0], [0.0, 11.782, 0.0], [0.0, 0.0, 32.343]], "sites_fractional": [["Ga", 0.981, 0.9804, 0.4483], ["In", 0.26, 0.275, 0.461], ["Ga", 0.0035, 0.5118, 0.4519], ["In", 0.2142, 0.716, 0.4506], ["Ga", 0.496, 0.9772, 0.4486], ["In", 0.7733, 0.2953, 0.4573], ["Ga", 0.4664, 0.4847, 0.4587], ["In", 0.7535, 0.7524, 0.4684], ["As", 0.1136, 0.3725, 0.4108], ["As", 0.384, 0.1304, 0.4143], ["As", 0.1113, 0.8706, 0.4067], ["As", 0.3789, 0.622, 0.4094], ["As", 0.6092, 0.3807, 0.4129], ["As", 0.8803, 0.1354, 0.4129], ["As", 0.6284, 0.8631, 0.4093], ["As", 0.8772, 0.6354, 0.4118], ["Ga", 0.0004, 0.2499, 0.3644], ["In", 0.2544, 0.0044, 0.3657], ["Ga", 0.9939, 0.7483, 0.3629], ["In", 0.2478, 0.496, 0.3639], ["Ga", 0.5009, 0.2501, 0.366], ["In", 0.7502, 0.0023, 0.3649], ["Ga", 0.4986, 0.7496, 0.3647], ["In", 0.7472, 0.5014, 0.3658], ["As", 0.1151, 0.125, 0.3187], ["As", 0.385, 0.375, 0.3187], ["As", 0.1151, 0.625, 0.3187], ["As", 0.385, 0.875, 0.3187], ["As", 0.6151, 0.125, 0.3187], ["As", 0.885, 0.375, 0.3187], ["As", 0.6151, 0.625, 0.3187], ["As", 0.885, 0.875, 0.3187], ["Ga", 0.0, 0.0, 0.2732], ["In", 0.25, 0.25, 0.2732], ["Ga", 0.0, 0.5, 0.2732], ["In", 0.25, 0.75, 0.2732], ["Ga", 0.5, 0.0, 0.2732], ["In", 0.75, 0.25, 0.2732], ["Ga", 0.5, 0.5, 0.2732], ["In", 0.75, 0.75, 0.2732], ["As", 0.1151, 0.375, 0.2277], ["As", 0.385, 0.125, 0.2277], ["As", 0.1151, 0.875, 0.2277], ["As", 0.385, 0.625, 0.2277], ["As", 0.6151, 0.375, 0.2277], ["As", 0.885, 0.125, 0.2277], ["As", 0.6151, 0.875, 0.2277], ["As", 0.885, 0.625, 0.2277], ["Ga", 0.0, 0.25, 0.1821], ["In", 0.25, 0.0, 0.1821], ["Ga", 0.0, 0.75, 0.1821], ["In", 0.25, 0.5, 0.1821], ["Ga", 0.5, 0.25, 0.1821], ["In", 0.75, 0.0, 0.1821], ["Ga", 0.5, 0.75, 0.1821], ["In", 0.75, 0.5, 0.1821], ["As", 0.1151, 0.125, 0.1366], ["As", 0.385, 0.375, 0.1366], ["As", 0.1151, 0.625, 0.1366], ["As", 0.385, 0.875, 0.1366], ["As", 0.6151, 0.125, 0.1366], ["As", 0.885, 0.375, 0.1366], ["As", 0.6151, 0.625, 0.1366], ["As", 0.885, 0.875, 0.1366], ["Ga", 0.0008, 0.9979, 0.09], ["In", 0.2629, 0.2351, 0.092], ["Ga", 0.993, 0.5077, 0.0912], ["In", 0.2478, 0.7514, 0.092], ["Ga", 0.507, 0.9972, 0.0915], ["In", 0.7509, 0.2501, 0.0881], ["Ga", 0.5106, 0.4934, 0.0913], ["In", 0.7547, 0.7445, 0.086], ["As", 0.1133, 0.3688, 0.0567], ["As", 0.3956, 0.111, 0.0441], ["As", 0.1248, 0.8789, 0.0428], ["As", 0.3827, 0.6171, 0.0529], ["As", 0.6305, 0.3867, 0.0409], ["As", 0.8821, 0.1119, 0.0422], ["As", 0.6184, 0.8808, 0.0422], ["As", 0.8965, 0.6245, 0.0344], ["Ga", 0.0399, 0.2218, 0.0137], ["In", 0.2754, 0.9788, 0.9938], ["Ga", 0.0113, 0.7759, 0.9911], ["In", 0.2578, 0.4716, 0.0126], ["Ga", 0.4888, 0.2653, 0.0047], ["In", 0.7646, 0.9734, 0.9882], ["Ga", 0.4887, 0.7444, 0.0078], ["In", 0.7929, 0.4747, 0.9831], ["O", 0.7989, 0.2745, 0.8722], ["O", 0.014, 0.2531, 0.8052], ["O", 0.3889, 0.8911, 0.6429], ["Hf", 0.1531, 0.2244, 0.6968], ["Hf", 0.8172, 0.938, 0.6815], ["O", 0.5087, 0.5789, 0.5004], ["Hf", 0.0794, 0.444, 0.9132], ["Hf", 0.7031, 0.6761, 0.6894], ["N", 0.0345, 0.5901, 0.8771], ["Hf", 0.8394, 0.3313, 0.8136], ["O", 0.2041, 0.6515, 0.5716], ["Nb", 0.1462, 0.1067, 0.5426], ["O", 0.181, 0.5075, 0.7661], ["O", 0.0543, 0.162, 0.6456], ["Hf", 0.193, 0.5423, 0.7049], ["Nb", 0.9139, 0.9498, 0.5385], ["O", 0.7656, 0.9943, 0.5444], ["O", 0.5125, 0.0565, 0.6807], ["Hf", 0.8448, 0.4106, 0.5403], ["O", 0.4079, 0.5519, 0.8012], ["O", 0.4594, 0.6393, 0.5995], ["N", 0.2028, 0.5175, 0.9492], ["O", 0.1749, 0.1262, 0.864], ["Hf", 0.4784, 0.6617, 0.756], ["O", 0.9088, 0.977, 0.7335], ["O", 0.3795, 0.8614, 0.4573], ["O", 0.8019, 0.0746, 0.9336], ["O", 0.2502, 0.0304, 0.9287], ["Hf", 0.7298, 0.4097, 0.6425], ["Hf", 0.3537, 0.4171, 0.9311], ["Nb", 0.1397, 0.2669, 0.8359], ["O", 0.5538, 0.204, 0.9577], ["O", 0.3689, 0.9369, 0.735], ["O", 0.0234, 0.2819, 0.9594], ["Hf", 0.6293, 0.2814, 0.9141], ["Hf", 0.5013, 0.8901, 0.6921], ["O", 0.7847, 0.4898, 0.7001], ["O", 0.4845, 0.2164, 0.6291], ["O", 0.0082, 0.0794, 0.9175], ["O", 0.5541, 0.0307, 0.6005], ["O", 0.9876, 0.2231, 0.7221], ["O", 0.9023, 0.423, 0.4811], ["Nb", 0.0783, 0.6735, 0.5388], ["O", 0.3436, 0.5696, 0.885], ["Hf", 0.6015, 0.933, 0.5518], ["Hf", 0.3093, 0.7619, 0.6042], ["O", 0.6068, 0.5369, 0.6575], ["O", 0.2295, 0.3042, 0.9096], ["O", 0.7977, 0.0559, 0.6326], ["N", 0.0028, 0.0492, 0.5777], ["O", 0.7388, 0.0905, 0.7045], ["O", 0.2618, 0.0348, 0.513], ["O", 0.3993, 0.4304, 0.6505], ["O", 0.9228, 0.7632, 0.8962], ["Nb", 0.0908, 0.9846, 0.6315], ["O", 0.7272, 0.2576, 0.6118], ["N", 0.1731, 0.999, 0.6832], ["O", 0.031, 0.0288, 0.5019], ["O", 0.5947, 0.1717, 0.87], ["Hf", 0.6702, 0.071, 0.832], ["Nb", 0.4457, 0.5806, 0.6531], ["O", 0.8823, 0.8885, 0.481], ["Hf", 0.6549, 0.4094, 0.742], ["Nb", 0.2128, 0.986, 0.7381], ["Hf", 0.9887, 0.7718, 0.7428], ["O", 0.942, 0.7958, 0.5568], ["O", 0.7301, 0.3143, 0.5178], ["O", 0.7972, 0.6698, 0.6404], ["Hf", 0.3899, 0.0718, 0.6284], ["O", 0.6217, 0.3073, 0.6825], ["Hf", 0.8869, 0.2215, 0.9218], ["O", 0.7235, 0.8624, 0.9289], ["O", 0.7364, 0.6324, 0.5245], ["O", 0.5628, 0.0646, 0.7853], ["O", 0.5317, 0.7351, 0.8953], ["O", 0.7259, 0.5421, 0.9258], ["Hf", 0.4636, 0.9325, 0.7927], ["Nb", 0.1421, 0.1693, 0.9283], ["O", 0.1299, 0.4294, 0.8469], ["N", 0.0925, 0.6122, 0.4857], ["O", 0.7827, 0.9491, 0.8589], ["N", 0.4259, 0.8225, 0.5557], ["O", 0.6032, 0.6729, 0.9794], ["N", 0.8049, 0.1429, 0.7979], ["Nb", 0.3407, 0.8929, 0.5114], ["O", 0.0921, 0.4074, 0.6892], ["Hf", 0.337, 0.4176, 0.7713], ["Hf", 0.8992, 0.9375, 0.9064], ["O", 0.1737, 0.8673, 0.6053], ["O", 0.6734, 0.7842, 0.58], ["Nb", 0.0429, 0.5461, 0.8126], ["O", 0.3653, 0.5654, 0.7215], ["Hf", 0.4334, 0.2956, 0.6838], ["O", 0.8879, 0.4837, 0.8418], ["O", 0.9365, 0.2928, 0.567], ["O", 0.2896, 0.6498, 0.6535], ["Nb", 0.0897, 0.742, 0.881], ["Hf", 0.5598, 0.6819, 0.541], ["Hf", 0.5636, 0.5969, 0.9286], ["O", 0.0655, 0.9066, 0.8685], ["O", 0.1575, 0.1374, 0.9868], ["O", 0.7644, 0.4948, 0.5892], ["N", 0.1687, 0.6705, 0.8262], ["O", 0.5487, 0.8268, 0.7503], ["O", 0.8853, 0.3361, 0.6541], ["O", 0.6882, 0.3925, 0.8004], ["O", 0.2389, 0.0854, 0.5935], ["O", 0.0314, 0.2778, 0.8874], ["O", 0.4131, 0.762, 0.8041], ["Hf", 0.9308, 0.3904, 0.713], ["Nb", 0.3203, 0.6731, 0.842], ["O", 0.5257, 0.4177, 0.912], ["O", 0.6252, 0.5839, 0.7449], ["Nb", 0.855, 0.1317, 0.7445], ["N", 0.3666, 0.3491, 0.9857], ["O", 0.5692, 0.9191, 0.844], ["O", 0.2028, 0.8062, 0.5122], ["O", 0.6119, 0.81, 0.5038], ["O", 0.5077, 0.706, 0.6891], ["O", 0.9651, 0.6797, 0.7921], ["O", 0.2806, 0.3473, 0.716], ["Hf", 0.8569, 0.5956, 0.8887], ["O", 0.9197, 0.8875, 0.9679], ["O", 0.1622, 0.2416, 0.5179], ["O", 0.2797, 0.2996, 0.8087], ["O", 0.8354, 0.7681, 0.715], ["O", 0.3131, 0.9748, 0.8185], ["Hf", 0.9038, 0.1961, 0.6142], ["O", 0.966, 0.9051, 0.6518], ["O", 0.7705, 0.3109, 0.9532], ["O", 0.4148, 0.5761, 0.9573], ["O", 0.8007, 0.3025, 0.7425], ["O", 0.368, 0.3898, 0.4817], ["O", 0.1137, 0.7424, 0.9446], ["O", 0.0781, 0.6616, 0.7108], ["O", 0.4874, 0.3624, 0.7429], ["O", 0.9313, 0.4936, 0.9367], ["Hf", 0.8118, 0.6714, 0.5795], ["Hf", 0.2291, 0.9635, 0.8705], ["Nb", 0.6633, 0.8214, 0.8786], ["O", 0.3093, 0.1768, 0.6707], ["O", 0.9597, 0.45, 0.7712], ["O", 0.3578, 0.8035, 0.9777], ["O", 0.1131, 0.8784, 0.76], ["O", 0.6665, 0.8553, 0.6752], ["O", 0.4971, 0.0007, 0.5067], ["Hf", 0.2857, 0.6817, 0.9403], ["N", 0.2645, 0.7863, 0.8864], ["Hf", 0.642, 0.1396, 0.6458], ["O", 0.7357, 0.6947, 0.8582], ["O", 0.96, 0.5782, 0.558], ["O", 0.1885, 0.1392, 0.7503]]}, "definitions": "The barrier for holes is the channel's valence edge less the insulator's, and that for electrons is the insulator's conduction edge less the channel's. By our own rule, the glass's valence edge passes over one filled level for every 20 anions, which in oxides usually puts it 0.2 to 0.7 eV under the highest, and with nitrogen can put it further. Its conduction edge passes over up to as many empty levels that are spread over fewer than ten atoms.", "run_times": ["r²SCAN and HSE06 on the channel's crystal in our DFT code (8 atoms): 279 s on 16 vCPUs (AMD EPYC).", "melt, quench and vibrations of the glass with PET-MAD, 6 runs (101 atoms): 1,010 to 2,439 s each on 4 vCPUs (AMD EPYC, Intel Xeon).", "r²SCAN relaxation of the glass in our DFT code, 6 runs (101 atoms): 142 to 716 s each on 16 vCPUs (AMD EPYC, Intel Xeon).", "levels of the glass in our DFT code, once with HSE06 and twice with dielectric-dependent PBE0, 6 runs (101 atoms): 367 to 940 s each on 16 vCPUs (AMD EPYC, Intel Xeon).", "melt and quench of the insulator on the channel with PET-MAD, 10 runs (240 atoms): 1,214 to 1,780 s each on 16 vCPUs (AMD EPYC).", "r²SCAN relaxation of the stack in our DFT code, 10 runs (240 atoms): 435 to 1,199 s each on 16 vCPUs (Intel Xeon)."]}